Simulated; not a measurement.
{"reaction": "ZrCl4 + H2O → ZrCl3(OH) + HCl", "what": "Exchange of Cl in zirconium tetrachloride with H2O, in the gas", "ligands": {"OH": "hydroxo"}, "about": "Each species is calculated as one uncharged molecule in vacuum, in its lowest form found, whatever its form in a real solid, liquid or vapour. Molecules are chosen to fill series, and some have never been made.", "series": ["Exchange of Cl in MCl4 with H2O, in the gas", "Exchange of X in ZrX4 with H2O, in the gas", "Exchange of Cl in ZrCl4 with a co-reactant, in the gas"], "method": {"program": "The DFT code, in Gaussian basis sets, with all electrons and scalar relativity (X2C).", "structures": "Shapes, conformers and spins were searched with the learned potential OrbMol-v2. The lowest few of each spin were then relaxed in PBE0-D3(BJ), which also gave the harmonic vibrations. That used x2c-TZVPPall on C and H, and the energies' basis on other atoms.", "energies": "Single points on those structures, each with a search for lower electronic states, in x2c-TZVPPall (quadruple zeta from K on) with added diffuse functions, and with no counterpoise correction. Open shells are unrestricted, and so is a singlet where that lowers it. Each species has the spin that is lowest in ωB97M-V, which is the main method. ωB97M(2) is a double hybrid.", "CCSD(T)": "On restricted Hartree–Fock orbitals, in x2c-TZVPPall, plus MP2's change on going to x2c-QZVPPall with added diffuse functions. Hf to Hg instead have cc-pwCVTZ-PP and cc-pwCVQZ-PP, with core potentials. The valence is correlated, with any shells just under it, and the rest is frozen. It isn't extrapolated to a complete basis.", "thermal_terms": "An ideal gas at 1 bar, of rigid rotors with PBE0-D3(BJ)'s unscaled harmonic vibrations. The entropy of modes under about 100 cm⁻¹ is damped by Grimme's formula. Only one conformer counts, so entropies and free energies of floppy molecules are rough. All the methods share these terms, and the spin–orbit shift.", "charges_and_bond_orders": "Intrinsic charges and spin populations come from the DFT code's own form of intrinsic atomic orbitals, and bond orders are Wiberg–Mayer indices in similar orbitals.", "spin_orbit_coupling": "Its shift is that of self-consistent two-component PBE0, in a triple-zeta basis with spin–orbit core potentials on heavy atoms. A light degenerate radical has its first-order lowering instead, and a free F, Cl or Br atom has its hydride's shift plus that lowering (an atom's from the DFT code's built-in PBE atom)."}, "check_against_measurements": "This reaction counts as unchecked, as the check had too few cases like it. On 30 measured exchange enthalpies (nearly all the mean, per ligand, of replacing all of a centre's halides, methyls or hydrides with HF or water), ωB97M-V is off by a mean of 5 kJ/mol (11%), and passes the marks that were set beforehand.", "check_of_the_search": "Of 139 random reactions that were searched again, with 2.5 times the effort and other random starts, 0 of 263 species and 2 of 32 saddles came out over 4 kJ/mol lower. The largest fall in a barrier was 41 kJ/mol (13%). The reaction enthalpies moved by a mean of 0.1 kJ/mol (0.04%). That leaves out 1 whose repeat hadn't ended.", "products_less_reactants": {"enthalpy_at_298_K_kJ_per_mol": {"ωB97M-V": 8.6, "PBE0-D3(BJ)": 16.9, "r²SCAN-D4": 15.5, "ωB97M(2)": 11.0, "CCSD(T)": 12.2}, "agreement": "The 5 values agree on its sign. They span 8 kJ/mol, or 96% of ωB97M-V's.", "its_parts_kJ_per_mol": {"ωB97M-V electronic energy": 17.8, "spin–orbit shift": 0.0, "PBE0-D3(BJ) zero-point energy": -9.9, "heating to 298 K": 0.7}, "PBE0-D3(BJ)_entropy_at_298_K_J_per_mol_K": 16, "ωB97M-V_Gibbs_energy_at_1_bar_kJ_per_mol": {"298 K": 4, "500 K": -1, "700 K": -6}, "D3(BJ)_dispersion's_part_of_PBE0's_value_kJ_per_mol": 2.5}, "barrier": {"path": "One step, in the reactant's spin, in which one molecule of the co-reactant binds to the centre, and passes a hydrogen to the leaving ligand's donor atom. No other mechanism was searched, and one may be faster. Any complex of the two reactants isn't calculated here. Where a Lewis acid meets a base such as NH3 or H2O, the barrier from their complex can be higher by 100 kJ/mol or more.", "search": "It's the lowest found in 16 tries with the learned potential OrbMol-v2, refined in PBE0-D3(BJ). It was followed downhill to both sides in PBE0-D3(BJ) too.", "check_against_measurements": "This kind of step is unchecked, as the check had no such case. A check on 9 measured activation energies (of β-hydride elimination from alkyls of B, Al and Ga, and of the decay of SiH4, Si2H6 and GeH4) missed its marks, as only 5 gave a saddle in PBE0. With ωB97M-V added for such saddles, 9 of the same cases give one, and ωB97M-V is off by a mean of 10 kJ/mol (6.3%), and most on Si2H6, whose saddle lies under its products. Its changes between like molecules are 83% off, and too few are clear for a verdict.", "from_the_separate_reactants_to_the_saddle_without_tunnelling": {"enthalpy_at_298_K_kJ_per_mol": {"ωB97M-V": 12.8, "PBE0-D3(BJ)": 12.6, "r²SCAN-D4": 7.0, "ωB97M(2)": 15.7, "CCSD(T)": 17.4}, "agreement": "The 5 values agree on its sign. They span 10 kJ/mol, or 81% of ωB97M-V's.", "its_parts_kJ_per_mol": {"ωB97M-V electronic energy": 24.3, "spin–orbit shift": 0.1, "PBE0-D3(BJ) zero-point energy": -7.5, "heating to 298 K": -4.1}, "PBE0-D3(BJ)_entropy_at_298_K_J_per_mol_K": -129, "ωB97M-V_Gibbs_energy_at_1_bar_kJ_per_mol": {"298 K": 51, "500 K": 78, "700 K": 104}, "D3(BJ)_dispersion's_part_of_PBE0's_value_kJ_per_mol": -7.7}, "saddle_in_PBE0-D3(BJ)": {"imaginary_wavenumber_cm⁻¹": 454, "breaking": [{"bond": "O–H", "length_Å": 1.388, "order": 0.26}, {"bond": "Zr–Cl", "length_Å": 2.802, "order": 0.29}], "forming": [{"bond": "Cl–H", "length_Å": 1.417, "order": 0.62}, {"bond": "Zr–O", "length_Å": 2.021, "order": 0.72}], "moving_hydrogen's_intrinsic_charge_e": 0.29, "centre's_intrinsic_charge_e": 1.37, "atoms_Å": "Zr 0.000 0.000 0.000; Cl 0.945 -2.360 1.178; Cl -0.264 1.668 -1.607; Cl 0.806 1.189 1.831; Cl -2.175 -0.780 0.277; O 1.293 -1.075 -1.121; H 1.405 -2.031 -0.121; H 1.689 -0.989 -1.988"}}, "rates": {"method": "Transition-state theory for this one path, with no tunnelling or recrossing, for a free precursor molecule in 100 Pa of the co-reactant. It's capped where the step or its reverse would outrun the collisions of hard spheres 5 Å across. Where the two bind by over about 90 kJ/mol, most of the precursor can be held as their complex, and reacts more slowly than this. It's the forward rate alone, in the high-pressure limit, so a small molecule at a reactor's pressure can be far slower, and a surface far faster. The rates aren't checked against measurements, and an error of 10 kJ/mol changes one 8-fold at 300 °C. The methods share their entropies, whose error can be tenfold too, and isn't in the spread.", "200 °C": {"log10_of_the_rate_per_s": {"ωB97M-V": 1.8, "PBE0-D3(BJ)": 1.8, "r²SCAN-D4": 2.4, "ωB97M(2)": 1.5, "CCSD(T)": 1.3}, "spread_across_methods_in_powers_of_ten": 1.1, "in_ωB97M-V": {"set_by": "the saddle", "ΔH_kJ_per_mol": 14, "log10_of_the_prefactor_of_exp(−ΔH/RT)_per_s": 3.3}}, "300 °C": {"log10_of_the_rate_per_s": {"ωB97M-V": 2.1, "PBE0-D3(BJ)": 2.1, "r²SCAN-D4": 2.6, "ωB97M(2)": 1.8, "CCSD(T)": 1.7}, "spread_across_methods_in_powers_of_ten": 0.9, "in_ωB97M-V": {"set_by": "the saddle", "ΔH_kJ_per_mol": 14, "log10_of_the_prefactor_of_exp(−ΔH/RT)_per_s": 3.4}}, "400 °C": {"log10_of_the_rate_per_s": {"ωB97M-V": 2.3, "PBE0-D3(BJ)": 2.3, "r²SCAN-D4": 2.8, "ωB97M(2)": 2.1, "CCSD(T)": 2.0}, "spread_across_methods_in_powers_of_ten": 0.8, "in_ωB97M-V": {"set_by": "the saddle", "ΔH_kJ_per_mol": 16, "log10_of_the_prefactor_of_exp(−ΔH/RT)_per_s": 3.5}}}, "species": [{"species": "ZrCl4", "name": "zirconium tetrachloride", "formula": "Cl4Zr", "spin": "singlet", "starts_relaxed": {"by the learned potential": 16, "by DFT, until clearly higher": 3}, "in_PBE0-D3(BJ)": {"bonds_to_the_centre": [{"ligand": "Cl", "count": 4, "distances_Å": {"Zr–Cl": 2.316}, "bond_order": 1.06, "relaxed_force_constant_N_per_m": 249, "ligand's_intrinsic_charge_e": -0.32}], "angles_degrees": {"Cl–Zr–Cl": [109, 110]}, "centre's_charge_e": {"intrinsic": 1.26, "Bader": 2.37}, "dipole_moment_D": 0.0, "highest_filled_level_eV": -9.71, "orbital_gap_eV": 7.02, "zero_point_energy_kJ_per_mol": 13.0, "entropy_at_298_K_J_per_mol_K": 363, "strongest_harmonic_infrared_bands_[cm⁻¹,km/mol]": [[105, 8], [427, 352]], "atoms_Å": "Zr 0.000 0.000 0.000; Cl 0.553 -2.246 0.125; Cl 0.096 0.698 -2.206; Cl 1.498 1.234 1.263; Cl -2.144 0.314 0.816"}}, {"species": "H2O", "name": "water", "formula": "H2O", "smiles": "O", "spin": "singlet"}, {"species": "ZrCl3(OH)", "name": "trichloro(hydroxo)zirconium", "formula": "HCl3OZr", "spin": "singlet", "starts_relaxed": {"by the learned potential": 24, "by DFT, until clearly higher": 3}, "in_PBE0-D3(BJ)": {"bonds_to_the_centre": [{"ligand": "Cl", "count": 3, "distances_Å": {"Zr–Cl": 2.337}, "bond_order": 1.0, "relaxed_force_constant_N_per_m": 235, "ligand's_intrinsic_charge_e": -0.36}, {"ligand": "OH", "count": 1, "distances_Å": {"Zr–O": 1.874}, "bond_order": 1.14, "relaxed_force_constant_N_per_m": 464, "ligand's_intrinsic_charge_e": -0.3}], "angles_degrees": {"Cl–Zr–Cl": [110], "Cl–Zr–O": [109]}, "centre's_charge_e": {"intrinsic": 1.39, "Bader": 2.47}, "dipole_moment_D": 2.87, "highest_filled_level_eV": -9.3, "orbital_gap_eV": 7.3, "zero_point_energy_kJ_per_mol": 41.9, "entropy_at_298_K_J_per_mol_K": 382, "strongest_harmonic_infrared_bands_[cm⁻¹,km/mol]": [[224, 276], [380, 20], [417, 263], [756, 174], [3991, 371]], "atoms_Å": "Zr 0.000 0.000 0.000; Cl 0.117 -2.133 -0.948; Cl -2.105 0.325 0.960; Cl 1.659 0.235 1.628; O 0.269 1.284 -1.339; H 0.412 1.936 -2.019"}}, {"species": "HCl", "name": "hydrogen chloride", "formula": "HCl", "smiles": "Cl", "spin": "singlet"}], "run_times": ["search over shapes, conformers and spins, with the learned potential OrbMol-v2, 4 runs (2 to 6 atoms): 9 to 27 s each on 4 vCPUs (AMD EPYC).", "PBE0-D3(BJ) relaxations and vibrations, in the DFT code, 4 runs (2 to 6 atoms): 4 to 257 s each on 4 vCPUs (AMD EPYC).", "single points in four functionals, with PBE0's charges and bond orders, in the DFT code, 5 runs (2 to 8 atoms): 8 to 83 s each on 4 vCPUs (AMD EPYC).", "PBE0 single points without and with spin–orbit coupling, in the DFT code, 5 runs (2 to 8 atoms): 3 to 11 s each on 4 vCPUs (AMD EPYC).", "CCSD(T) in a triple-zeta basis, and MP2 in a quadruple-zeta one, in the DFT code, 2 runs (5 to 6 atoms): 27 to 30 s each on 8 vCPUs (AMD EPYC).", "CCSD(T) in a triple-zeta basis, and MP2 in a quadruple-zeta one, in the DFT code, 2 runs (2 to 3 atoms): 3 s each on 4 vCPUs (AMD EPYC).", "search for the saddle point, with the learned potential OrbMol-v2 (8 atoms): 71 s on 4 vCPUs (Intel Xeon).", "PBE0-D3(BJ) saddle search and vibrations, in the DFT code (8 atoms): 350 s on 4 vCPUs (AMD EPYC).", "CCSD(T) in a triple-zeta basis, and MP2 in a quadruple-zeta one, in the DFT code (8 atoms): 55 s on 16 vCPUs (AMD EPYC)."]}